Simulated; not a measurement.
{"formula": "Sr6Cr2RuO12", "space_group": "P-1", "property": "Bader charges", "method": {"name": "r²SCAN+U (U = 1 eV on Cr), with Bader's analysis of the density", "program": "our DFT code", "known_error": "In our tests on over 100 crystals, our DFT code's and VASP's mean charges of an element differed by 0.01 e in the median, and by about 0.3 e at most, in perchlorates, where our DFT code's match a calculation with all the electrons."}, "notes": ["Sites are numbered by element in the order of the structure's list, and are given only where an element's atoms differ by 0.05 e or more.", "A Bader charge is not an oxidation state: in a salt it's usually smaller, and in an alloy it also counts how the atoms share the space.", "Our own script averages the atoms' charges, and gives any maximum of the density on a bond between two like atoms of a non-metal or metalloid to those atoms.", "The remaining notes are on the crystal's structure and ground state.", "r²SCAN+U can choose the wrong magnetic order, or give one to a crystal that really has none.", "With a U, an order of the d orbitals can distort a crystal far more than it really does."], "caution": "The crystal's structure or ground state is in some doubt; see the notes after the results.", "values": {"mean_charges_e": {"Sr": 1.59, "Cr": 1.98, "Ru": 2.06, "O": -1.3}, "charges_of_unlike_sites_e": {"O1": -1.32, "O2": -1.24, "O3": -1.29, "O4": -1.2, "O5": -1.39, "O6": -1.21, "O7": -1.4}, "mean_basin_volumes_Å3": {"Sr": 16.1, "Cr": 6.9, "Ru": 9.4, "O": 13.3}}, "structure": {"cell": {"a": 5.44, "b": 6.847, "c": 8.564, "alpha": 112.11, "beta": 107.66, "gamma": 90.34}, "sites": [["Sr", "2i", 0.1168, 0.7134, 0.2432], ["Sr", "2i", 0.2139, 0.2904, 0.4359], ["Sr", "2i", 0.4521, 0.7078, 0.9033], ["Cr", "2i", 0.3363, 0.9993, 0.6634], ["Ru", "1a", 0, 0, 0], ["O", "1b", 0, 0, 0.5], ["O", "1f", 0.5, 0, 0.5], ["O", "2i", 0.0522, 0.3176, 0.1057], ["O", "2i", 0.1731, 0.0003, 0.8347], ["O", "2i", 0.28, 0.6843, 0.5631], ["O", "2i", 0.328, 0.0004, 0.1685], ["O", "2i", 0.3859, 0.316, 0.7736]], "relaxed_in": "r²SCAN+U (U = 1 eV on Cr)", "starting_structure": "a guess, made by putting other elements into another crystal's structure, and relaxing or resizing it with learned potentials"}, "ground_state": {"method": "r²SCAN+U", "program": "our DFT code", "energy_above_hull_meV_per_atom": 6, "magnetic_order": "ferrimagnetic", "kind_of_order_is_decided_in_this_method": false}, "notes_on_the_results": {"notes": ["The remaining notes are on the crystal's structure and ground state.", "The crystal's relaxation began in space group C2/m with 21 atoms in the primitive cell, and didn't keep that symmetry.", "The magnetic order is undecided, since the lowest states are too close to rank with confidence.", "The crystal has moments on Ru, which has no U, and in our tests on such compounds so narrow a gap in r²SCAN+U was typically a seventh of HSE06's.", "The ground state leaves out spin–orbit coupling, which is strong on Ru, and can change or remove the moments, and with them the order and any gap."]}, "run_times": {"this_property": ["Our DFT code, r²SCAN+U single point with Bader charges (21 atoms, 180 k-points, spin-polarised): 76 s on 16 vCPUs (AMD EPYC)."]}}